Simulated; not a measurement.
{"formula": "Rb4K3Au3O2", "space_group": "Immm", "property": "lattice thermal conductivity", "of": {"temperature_K": 300}, "method": {"name": "the phonons' Boltzmann equation with three-phonon, four-phonon and isotope scattering, and wave-like tunnelling between branches, on forces from r²SCAN", "program": "The DFT code, phono3py 4.13 and FourPhonon 1.3, with our own scripts for the force constants", "known_error": "In our tests near 300 K, some in PBEsol, crystals that were too anharmonic for this method or had imaginary modes came out at 0.3 to 4 times the measured value."}, "notes": ["Rb and K are ordered here on sites with like surroundings, over which a real sample may mix them at random. The conductivity is the ordered model's. Scattering by disorder is left out, so the disordered alloy's may be several times lower, above all where it mixes unlike masses.", "An element's sites are numbered in the order in which the structure lists them.", "Wavevectors q are in the reciprocal axes of the conventional cell.", "The values leave out spin–orbit coupling.", "The remaining notes are on the crystal's structure and ground state.", "In an intermetallic compound, boride, carbide or silicide of a transition metal, the gap in r²SCAN can be too wide as well as too narrow."], "caution": "Some of these results are doubtful; see the notes after them.", "structure": {"cell": {"a": 5.227, "b": 5.497, "c": 27.703}, "sites": [["Rb", "4i", 0, 0, 0.1916], ["Rb", "4j", 0.5, 0, 0.4075], ["K", "2a", 0, 0, 0], ["K", "4j", 0.5, 0, 0.0944], ["Au", "2c", 0.5, 0.5, 0], ["Au", "4i", 0, 0, 0.3194], ["O", "4i", 0, 0, 0.095]], "relaxed_in": "r²SCAN", "starting_structure": "a calculated one from the Alexandria database"}, "values": {"conductivity_W_per_m_K": null}, "ground_state": {"method": "r²SCAN", "program": "dft", "energy_above_hull_meV_per_atom": 27, "magnetic_order": "none"}, "notes_on_the_results": {"notes": ["The conductivity isn't settled, since in displacements as large as thermal motion's at 300 K the cubic forces are 33.2% of the harmonic ones, and we trust force constants of the lattice at rest only up to 30%. The fitted force constants give no imaginary phonon.", "Its phonons' widths are on average 21.8% of their frequencies, counting none as over 100%, where we trust this perturbation theory only up to 8%. Without four-phonon scattering, whose calculated rates are unsure once they are so high, the mean width would be 11.1%. The solution itself came to 0.36 W/(m K), as a mean over directions. That and the figures below may be far off, and count as no values. In our tests, crystals that were too anharmonic mostly came out at 0.4 to 0.9 times their measured conductivities, but CuI at 4 times. The force constants were fitted to the forces in 118 randomly displaced supercells, with Born charges found by perturbation theory with r²SCAN.", "By direction, the solution came to 0.55 W/(m K) along a, 0.31 along b and 0.23 along c.", "The heat capacity is 1.21 MJ/(m³ K). In displacements as large as classical thermal motion's, the cubic forces are 33% of the harmonic ones. The strongest bonds set that figure, which says little of a loosely held atom. Over all the modes, most of which carry little heat, the phonons' widths are on average 21.8% of their frequencies, and would be 11.1% without four-phonon scattering. Four-phonon collisions make 29% of the scattering of those that carry the heat.", "Half of the heat is carried by phonons below 113 cm⁻¹, and nine tenths below 221, in a spectrum that reaches 302 and whose widest gap runs from 183 to 211. Half is carried by free paths of over 2.8 nm, in modes that hold 2.8% of the heat capacity. Half is carried by phonons that are faster than 1.9 km/s, and half by those that live longer than 1.1 ps. These medians follow whichever modes still carry the heat, so more scattering can raise them. Those figures are of the mean over directions. In the worst one, half of the heat is carried by modes that hold 0.06% of the heat capacity, and the carriers' velocities have a median component that way of 0.96 km/s, and their lifetimes a median of 9.4 ps. In the best, those are 1.8%, 2.2 km/s and 1.1 ps.", "By frequency, in steps of 50 cm⁻¹ from zero, the shares of the heat are 32, 11, 33, 13, 6 and 6%. By branch, counted from the lowest at each wavevector, the first 6 carry 10, 9, 7, 1, 1 and 1%, and the other 30 together 71%.", "These are the 8 modes with the largest shares of the heat on this mesh of 726 wavevectors, each with its number of equivalent wavevectors, its frequency, speed and lifetime, and their joint share: branch 1 at q = (0, 0, 1/3), ×2, 4 cm⁻¹, 0.85 km/s, 160 ps, 1.8%; branch 3 at q = (0, 0, 1/3), ×2, 11 cm⁻¹, 2.5 km/s, 16 ps, 1.6%; branch 2 at q = (0, 1/11, 1/3), ×4, 11 cm⁻¹, 1.7 km/s, 10 ps, 1.2%; branch 3 at q = (0, 1/11, 1/3), ×4, 15 cm⁻¹, 1.9 km/s, 7.7 ps, 1.1%; branch 2 at q = (1/11, 0, 1/3), ×4, 10 cm⁻¹, 1.6 km/s, 9.6 ps, 1.1%; branch 1 at q = (1/11, 0, 0), ×2, 6 cm⁻¹, 1.1 km/s, 28 ps, 1.0%; branch 3 at q = (1/11, 0, 1/3), ×4, 16 cm⁻¹, 1.9 km/s, 5.5 ps, 0.9%; branch 2 at q = (0, 0, 1/3), ×2, 4 cm⁻¹, 0.96 km/s, 57 ps, 0.8%. The modes nearest Γ also stand for the longer waves that the mesh misses, so their shares, and those of the lowest frequencies, depend on the mesh. The four-phonon rates are sampled at random, so the lifetime and share of a mode that is scattered mostly that way can be far off.", "It would be 35% higher without four-phonon scattering, the same with one isotope of each element, and 3% lower by relaxation times, which treat every collision as resisting the flow. Tunnelling between modes gives 34% of it, or 0.12 W/(m K), which is left out of the shares of the heat above. Our own correction for the longest sound waves, which phono3py's mesh samples poorly, gives 3% of the conductivity. In grains of 100 nm, whose walls scatter every phonon, it is 0.35 W/(m K), or 97% as much. That includes 0.12 W/(m K) of tunnelling, which was calculated again with the walls' scattering added to the modes' widths. Of the heat in those grains, tunnelling aside, half is carried below 114 cm⁻¹ and nine tenths below 222, and the lowest three branches carry 24%. With tunnelling, the conductivity within such a grain is 0.54 W/(m K) along a, 0.30 along b and 0.21 along c. Tunnelling isn't calculated again for the mean values without four-phonon scattering and with one isotope of each element, but is held at 0.12 W/(m K).", "By the fitted force constants, the lowest optical mode at Γ is 18 cm⁻¹, moving the atoms mostly along b, with 69% of its kinetic energy on Au (69% on Au2) and 21% on Rb (12% on Rb1); and the lowest mode of the waves that double the cell, at the zone-boundary point q = (0, 0, 1), is 8 cm⁻¹, moving the atoms mostly along a, with 57% of its kinetic energy on Au (37% on Au2 and 20% on Au1), 30% on Rb (17% on Rb2 and 13% on Rb1) and 10% on K. Under 40 cm⁻¹ the fit can be off by tens of cm⁻¹, and can hide a weak instability. A mode can be low because its atoms are heavy, so these shares needn't show which atom is held most loosely.", "At 300 K its phonons are strongly damped. Heat then also shifts their frequencies, which is left out, and can change the value by a third or more.", "In its harmonic spectrum, by frozen waves, a mode at Γ or on the zone's boundary is too soft, beside the calculation's noise, to be sure of its frequency or that it's real."]}, "run_times": {"this_property": ["Drawing of randomly displaced supercells: 1 s on 4 vCPUs (AMD EPYC).", "r²SCAN single point, 118 runs: from 7 s (60 atoms, 3 k-points) to 86 s (36 atoms, 12 k-points) on 16 vCPUs, summing to 50 min.", "r²SCAN single point, 4 runs (36 atoms): from 33 s (3 k-points) to 55 s (6 k-points) on 4 vCPUs (Intel Xeon), summing to 2.9 min.", "r²SCAN DFPT permittivity and Born charges with their ground state (12 atoms, 100 k-points, further k-points of its own for the field's response): 75 s on 16 vCPUs (Intel Xeon).", "phono3py and FourPhonon, phonon Boltzmann transport with three-phonon scattering and randomly sampled four-phonon processes, after a fit of force constants to given forces (12 atoms, 726 three-phonon q-points): 4.5 min on 16 vCPUs (Intel Xeon).", "Together these used 15 vCPU-hours."]}}